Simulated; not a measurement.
{"formula": "Mg2VRh3", "space_group": "Cmmm", "property": "optical response and colour of a metal", "method": {"name": "r²SCAN", "program": "dft", "known_error": "In our tests on 21 metals, its reflectance near 633 nm missed the measured one by 4 percentage points in the median, but by 19 to 28 in copper, TiN and AuAl₂, and in an earlier test by 38 in VN."}, "notes": ["The spectrum is that of independent particles, without local fields or spin–orbit coupling. The free electrons' damping isn't calculated, but taken as 0.1 eV. The transitions between bands are smeared by 0.1 eV, and their lifetimes, which would smooth peaks and dips, are left out.", "A reflectance is a flat surface's at normal incidence, and the colour is that of its mirror reflection in daylight. They and ε are means over polarisations. The film is free-standing and has that mean ε, and the sunlight is AM1.5G. The sphere is far smaller than the wavelength, and a value for a range is a mean over photon energy.", "The lowest plasmon is taken as the first energy at which ε₁ rises through zero with an ε₂ under 2, or under 5 if that zero is sharp. The strongest peak of energy loss can lie far higher. Over 8 eV ε₁ often grazes zero, so the plasmon can be many eV wide, and another zero could have counted. Its energy hasn't been tested against measurement."], "caution": "The crystal's structure or ground state is in some doubt; see the notes after the results.", "values": {"unscreened_plasma_energy_of_free_electrons_eV": 2.45, "least_unscreened_plasma_energy_over_polarisations_eV": 2.36, "polarisation_of_plasmon_and_onset": "none, as they are those of the mean ε", "lowest_plasmon_eV": 14.72, "interband_onset_eV": null, "reflectance_percent": {"450 nm": 63, "550 nm": 57, "633 nm": 57, "650 nm": 57}, "permittivity_at_633_nm": {"ε1": 7.3, "ε2": 30}, "interband_ε2": {"0.5 eV": 65, "0.75 eV": 52, "1 eV": 38, "1.25 eV": 28, "1.5 eV": 29, "2 eV": 30, "3 eV": 23, "5 eV": 6.8}, "colour_CIELAB": {"L*": 81, "a*": 1, "b*": -4, "C*": 4}, "sunlight_absorbed_by_an_opaque_piece_percent": 41, "daylight_through_a_10_nm_film_percent": 14, "width_of_hyperbolic_range_eV": 0.0, "absorption_of_a_small_sphere_in_water_um2_per_um3": {"400 to 700 nm": 8.9, "700 to 1350 nm": 3.9}, "mean_interband_ε2_from_800_to_2500_nm": 41}, "structure": {"cell": {"a": 4.309, "b": 12.917, "c": 6.162}, "sites": [["Mg", "2a", 0, 0, 0], ["Mg", "2d", 0, 0, 0.5], ["Mg", "4i", 0, 0.3332, 0], ["V", "4j", 0, 0.3387, 0.5], ["Rh", "4l", 0, 0.5, 0.2605], ["Rh", "8n", 0, 0.1719, 0.2706]], "relaxed_in": "r²SCAN", "starting_structure": "a guess, made by putting other elements into another crystal's structure, and relaxing or resizing it with learned potentials"}, "ground_state": {"method": "r²SCAN", "program": "dft", "energy_above_hull_meV_per_atom": 0, "magnetic_order": "none"}, "notes_on_the_results": {"notes": ["The free electrons' plasma energy is 2.45 eV (2.5 along a, 2.4 along b and 2.5 along c). The mean ε₁ first rises through zero at 0.35 eV, but with an ε₂ of 93 that is too damped to count as a plasmon. The lowest zero that is sharp, or has little loss, is the plasmon at 14.72 eV.", "The mean ε₂ of the transitions between bands is already over 1 at 0.3 eV, the lowest energy that is looked at, so no onset is given. A clear window, in which it stays under 1 just above the plasmon, is looked for only where the plasmon lies under 5 eV.", "At 633 nm, depending on the polarisation, it reflects 58% along a, 59% along b and 54% along c, a contrast of 5 points.", "The absorption of a small sphere of it in water has no strong, clear peak between 0.5 and 5 eV, but rises to 77 μm² per μm³ by 5 eV. The sphere's plasmon needs ε₁ near −3.5 and a small ε₂.", "From 0.69 eV to 1.09 eV, ε₁ is negative for one polarisation and positive for another, and that is the widest of several such stretches. But to count as hyperbolic it has to be larger in size than ε₂ in both, and no such range is 0.05 eV wide. Within that stretch it comes nearest at 0.88 eV, where ε is 13 + 42i along a, 12 + 41i along b and −8.4 + 47i along c.", "The remaining notes are on the crystal's structure and ground state.", "Learned potentials relaxed some other structures of this formula and put them higher, and DFT didn't calculate them, so one may still be lower."]}, "run_times": {"this_property": ["r²SCAN single point with independent-particle optics (12 atoms, 360 k-points, 180-point k-mesh for the optics, 178 bands, k·p interpolation between the k-points): 1.9 min on 4 vCPUs (AMD EPYC)."]}}